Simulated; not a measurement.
{"material": "Os(0001) on Sr-ended SrZrO₃(101) (orthorhombic perovskite structure)", "family": "metal films on oxides and halides", "design": {"metal": "Os(0001)", "substrate": "SrZrO3(101):Sr"}, "interface": "Os(0001) on Sr-ended SrZrO₃(101) (orthorhombic perovskite structure)", "metal_structure": "hcp", "model": "A clean film on a clean face, at 0 K. It is strained to a common cell with at least six of its atoms to a layer, and never to a smaller one or a multiple of that, even where the two lattices match, so it usually meets the face at many different sites. The work of adhesion is the work to part them, or twice the metal's surface energy if that is less. The contact angle follows from it by the Young–Dupré equation.", "method": "r²SCAN+rVV10 with PAW at 450 eV, in the DFT code. The learned potential PET-MAD searched for the face's reconstruction and the film's placing, and DFT relaxed the lowest that it found, with the ceramic's lower half held and the film's outer layers rigid. There is no dipole correction. Each material's crystal and surface energy, and an insulator's band edges, were calculated once beforehand, and aren't among this design's timed runs.", "check_against_measurements": {"summary": "The work of adhesion was compared with published wetting, mostly read at second hand (Harding 1970, Ogino 1973, Li 1992, Gladkikh 2015, and others). Nearly all is of liquid drops, whose works were divided by 0.78, the median ratio of the liquids' measured tensions to the calculated surface energies. On 46 pairs, changes were 0.73 J/m² off, against 0.84 for predicting none, but changes of substrate alone were no better than predicting none, and Fe, Co and Ni on silica came out about 1 J/m² too low. So the least change is supported only for a change of metal. A single contact angle, fitted to all pairs, does better, at 0.60. Pairs that reacted in the laboratory were left out, though some are allowed here, such as Ti on MgO. The angle was not scored, and the height and the barrier are unchecked. Three pairs that were found later, on Y₂O₃ and BaTiO₃, were missed by 0.4 to 0.6 J/m², and leave those figures nearly as they are. Only 16 of the listed crystals were compared, so the rest are unchecked, as are films of Sb, Bi and compounds.", "properties": {"work of adhesion": {"bar": "missed, with an error in a change of 0.73 J/m² where at most 0.45 was allowed, and 73% of signs right where 80% were needed", "least_change_taken_as_resolved": "0.8 J/m²"}}, "failed": {"a work of adhesion's change between two substrates": "an error in a change of 0.68 J/m², against a bar of 0.45 and 0.60 for predicting no change"}}, "warnings": ["This face's ending names its highest atoms, or an ionic crystal's highest cation, which needn't make up its whole outer plane."], "work_of_adhesion_J_per_m2": 0.94, "work_to_part_J_per_m2": 0.94, "work_to_part_before_sides_relax_J_per_m2": 1.46, "work_to_part_by_PET_MAD_J_per_m2": 0.65, "given_back_as_sides_relax_J_per_m2": {"film": 0.35, "ceramic": 0.16}, "contact_angle_degrees": 138, "metal_surface_energy_J_per_m2": 3.64, "ceramic_surface_energy_mean_of_both_faces_J_per_m2": 1.44, "first_layer_above_highest_ceramic_atom_angstrom": 2.44, "first_layer_to_nearest_ceramic_atom": {"Os–Sr": {"least_angstrom": 2.9, "mean_angstrom": 3.29, "film_atoms": 21, "film_atoms_near_the_least": 8, "near_means_within_angstrom": 0.35}, "Os–O": {"least_angstrom": 1.99, "mean_angstrom": 3.06, "film_atoms": 21, "film_atoms_near_the_least": 2, "near_means_within_angstrom": 0.35}, "Os–Zr": {"least_angstrom": 4.1, "mean_angstrom": 4.86, "film_atoms": 21, "film_atoms_near_the_least": 2, "near_means_within_angstrom": 0.35}}, "in_the_top_angstrom_of_a_cell_of_the_bare_face": "4 O and 4 Sr", "area_angstrom2": 134.3, "film_principal_strains": [0.0377, -0.0452], "angle_as_laid_between_film_shortest_in_plane_bond_and_face_shortest_repeat_degrees": 0.0, "k_mesh": [3, 2, 1], "electron_barrier_with_HSE06_edges_eV": 2.15, "ceramic_HSE06_gap_on_its_mesh_eV": 5.34, "barrier_range_over_the_middle_atoms_eV": 1.03, "barrier_definition": "The bulk's HSE06 conduction edge, lined up on the electrostatic potential at the slab's middle atoms, less the slab's r²SCAN+rVV10 Fermi level. The range is the span of those atoms' line-ups. That span is between single sites of a thin, relaxed slab, and isn't the mean's error. In 173 test designs the innermost atoms alone moved the mean by at most about 0.25 eV.", "bulk_HSE06_and_r2SCAN_edges_seconds_on_16_CPUs": 61, "crystals": ["SrZrO₃ is indexed in Pnma, with a = 5.824 Å, b = 8.187 Å, c = 5.776 Å, as DFT relaxed it. It started from the Crystallography Open Database's entry 1528398, which PET-MAD relaxed first."], "structure_relaxed_by_PET_MAD": {"cell_angstrom": [[0.0, -8.187, 0.0], [16.406, 0.0, 0.0], [0.0, 0.0, 27.021]], "elements": ["Sr", "Sr", "Sr", "Sr", "O", "O", "O", "O", "O", "O", "O", "O", "Sr", "Sr", "Sr", "Sr", "O", "O", "O", "O", "O", "O", "O", "O", "Zr", "Zr", "Zr", "Zr", "Zr", "Zr", "Zr", "Zr", "O", "O", "O", "O", "O", "O", "O", "O", "Sr", "Sr", "Sr", "Sr", "O", "O", "O", "O", "O", "O", "O", "O", "Sr", "Sr", "Sr", "Sr", "O", "O", "O", "O", "O", "O", "O", "O", "Zr", "Zr", "Zr", "Zr", "Zr", "Zr", "Zr", "Zr", "O", "O", "O", "O", "O", "O", "O", "O", "Os", "Os", "Os", "Os", "Os", "Os", "Os", "Os", "Os", "Os", "Os", "Os", "Os", "Os", "Os", "Os", "Os", "Os", "Os", "Os", "Os", "Os", "Os", "Os", "Os", "Os", "Os", "Os", "Os", "Os", "Os", "Os", "Os", "Os", "Os", "Os", "Os", "Os", "Os", "Os", "Os", "Os", "Os", "Os", "Os", "Os", "Os", "Os", "Os", "Os", "Os", "Os", "Os", "Os", "Os", "Os", "Os", "Os", "Os", "Os", "Os", "Os", "Os", "Os", "Os", "Os", "Os", "Os", "Os", "Os", "Os", "Os", "Os", "Os", "Os", "Os", "Os", "Os", "Os", "Os", "Os", "Os", "Os", "Os"], "positions_angstrom": [[14.502, -6.154, 11.96], [6.109, -6.09, 12.056], [9.874, -6.137, 12.055], [1.834, -6.13, 12.033], [12.448, -3.862, 12.287], [4.423, -3.74, 11.994], [12.617, -0.438, 11.984], [4.397, -0.37, 11.999], [16.302, -4.428, 12.032], [7.926, -4.447, 12.02], [16.189, -7.875, 11.985], [7.927, -7.77, 12.005], [10.476, -1.938, 11.882], [2.409, -2.045, 11.908], [14.612, -1.916, 11.922], [6.271, -2.046, 11.92], [8.475, -2.032, 10.433], [0.332, -2.034, 10.408], [10.328, -4.406, 10.324], [2.117, -4.46, 10.241], [10.312, -7.874, 10.315], [2.114, -7.801, 10.248], [12.741, -6.119, 10.197], [4.547, -6.136, 10.17], [8.226, 0.01, 10.037], [0.091, -0.002, 10.01], [8.233, -4.068, 10.046], [0.09, -4.063, 10.061], [12.378, -8.2, 10.055], [4.175, -8.199, 10.026], [12.331, -4.086, 9.963], [4.172, -4.07, 10.017], [11.929, -2.083, 9.749], [3.717, -2.044, 9.707], [14.373, -3.727, 9.875], [6.221, -3.766, 9.683], [14.419, -0.328, 9.703], [6.214, -0.321, 9.677], [16.182, -6.123, 9.642], [8.083, -6.124, 9.59], [10.238, -6.141, 8.07], [2.035, -6.141, 8.07], [14.284, -6.141, 8.014], [6.082, -6.141, 8.014], [8.586, -3.769, 7.916], [0.383, -3.769, 7.916], [8.586, -0.325, 7.916], [0.383, -0.325, 7.916], [12.092, -4.418, 7.914], [3.889, -4.418, 7.914], [12.092, -7.863, 7.914], [3.889, -7.863, 7.914], [14.596, -2.047, 7.815], [6.393, -2.047, 7.815], [10.456, -2.051, 7.576], [2.253, -2.051, 7.576], [12.546, -2.051, 6.148], [4.343, -2.051, 6.148], [14.458, -4.208, 6.286], [6.255, -4.208, 6.286], [14.457, -8.082, 6.282], [6.254, -8.082, 6.282], [8.42, -6.143, 6.198], [0.217, -6.143, 6.198], [12.399, -8.124, 5.964], [4.196, -8.124, 5.964], [8.329, -0.016, 5.985], [0.126, -0.016, 5.985], [8.323, -4.082, 5.985], [0.12, -4.082, 5.985], [12.395, -4.167, 5.963], [4.192, -4.167, 5.963], [16.303, -2.052, 5.69], [8.1, -2.052, 5.69], [10.363, -3.95, 5.731], [2.16, -3.95, 5.731], [10.367, -0.163, 5.724], [2.164, -0.163, 5.724], [12.426, -6.146, 5.5], [4.224, -6.146, 5.5], [7.613, -12.736, 14.986], [7.585, -7.319, 15.004], [9.884, -5.862, 15.126], [7.65, -10.049, 15.045], [9.863, -8.597, 15.085], [12.238, -6.82, 15.038], [14.415, -5.361, 15.097], [10.012, -11.365, 15.076], [12.285, -9.546, 15.009], [14.576, -8.081, 15.101], [16.837, -6.518, 15.076], [19.28, -4.979, 15.062], [12.416, -12.096, 14.154], [14.549, -10.839, 15.082], [16.902, -9.246, 15.054], [19.244, -7.714, 15.063], [21.555, -6.224, 15.091], [16.933, -11.97, 15.022], [19.249, -10.447, 15.093], [21.596, -8.922, 15.04], [21.571, -11.674, 15.034], [6.796, -5.964, 17.117], [6.776, -8.709, 17.126], [9.076, -7.206, 17.173], [6.771, -11.447, 17.117], [9.111, -9.925, 17.181], [11.462, -8.288, 17.174], [13.774, -6.758, 17.194], [9.087, -12.644, 17.18], [11.514, -11.013, 17.16], [13.786, -9.486, 17.175], [16.144, -7.906, 17.186], [18.473, -6.367, 17.149], [11.479, -5.541, 17.208], [13.765, -12.216, 17.215], [16.163, -10.633, 17.168], [18.477, -9.095, 17.171], [20.814, -7.568, 17.178], [16.141, -5.164, 17.166], [18.467, -11.837, 17.162], [20.841, -10.281, 17.16], [20.831, -4.816, 17.181], [7.548, -12.753, 19.366], [7.548, -7.295, 19.366], [9.892, -5.735, 19.366], [7.548, -10.024, 19.366], [9.892, -8.465, 19.366], [12.236, -6.905, 19.366], [14.579, -5.346, 19.366], [9.892, -11.194, 19.366], [12.236, -9.634, 19.366], [14.579, -8.075, 19.366], [16.923, -6.515, 19.366], [19.267, -4.956, 19.366], [12.236, -12.363, 19.366], [14.579, -10.804, 19.366], [16.923, -9.244, 19.366], [19.267, -7.685, 19.366], [21.61, -6.125, 19.366], [16.923, -11.974, 19.366], [19.267, -10.414, 19.366], [21.61, -8.854, 19.366], [21.61, -11.584, 19.366], [6.767, -5.995, 21.521], [6.767, -8.724, 21.521], [9.111, -7.165, 21.521], [6.767, -11.454, 21.521], [9.111, -9.894, 21.521], [11.454, -8.335, 21.521], [13.798, -6.775, 21.521], [9.111, -12.623, 21.521], [11.454, -11.064, 21.521], [13.798, -9.504, 21.521], [16.142, -7.945, 21.521], [18.485, -6.385, 21.521], [11.454, -5.606, 21.521], [13.798, -12.234, 21.521], [16.142, -10.674, 21.521], [18.485, -9.114, 21.521], [20.829, -7.555, 21.521], [16.142, -5.216, 21.521], [18.485, -11.844, 21.521], [20.829, -10.284, 21.521], [20.829, -4.826, 21.521]]}, "structure_relaxed_by_DFT": {"cell_angstrom": [[0.0, -8.187, 0.0], [16.406, 0.0, 0.0], [0.0, 0.0, 27.021]], "elements": ["Sr", "Sr", "Sr", "Sr", "O", "O", "O", "O", "O", "O", "O", "O", "Sr", "Sr", "Sr", "Sr", "O", "O", "O", "O", "O", "O", "O", "O", "Zr", "Zr", "Zr", "Zr", "Zr", "Zr", "Zr", "Zr", "O", "O", "O", "O", "O", "O", "O", "O", "Sr", "Sr", "Sr", "Sr", "O", "O", "O", "O", "O", "O", "O", "O", "Sr", "Sr", "Sr", "Sr", "O", "O", "O", "O", "O", "O", "O", "O", "Zr", "Zr", "Zr", "Zr", "Zr", "Zr", "Zr", "Zr", "O", "O", "O", "O", "O", "O", "O", "O", "Os", "Os", "Os", "Os", "Os", "Os", "Os", "Os", "Os", "Os", "Os", "Os", "Os", "Os", "Os", "Os", "Os", "Os", "Os", "Os", "Os", "Os", "Os", "Os", "Os", "Os", "Os", "Os", "Os", "Os", "Os", "Os", "Os", "Os", "Os", "Os", "Os", "Os", "Os", "Os", "Os", "Os", "Os", "Os", "Os", "Os", "Os", "Os", "Os", "Os", "Os", "Os", "Os", "Os", "Os", "Os", "Os", "Os", "Os", "Os", "Os", "Os", "Os", "Os", "Os", "Os", "Os", "Os", "Os", "Os", "Os", "Os", "Os", "Os", "Os", "Os", "Os", "Os", "Os", "Os", "Os", "Os", "Os", "Os"], "positions_angstrom": [[14.542, -6.019, 11.758], [6.145, -6.098, 11.805], [10.008, -6.141, 11.83], [1.991, -6.129, 11.813], [12.405, -3.872, 12.084], [4.553, -3.754, 12.011], [12.47, -0.612, 12.009], [4.505, -0.406, 12.014], [16.49, -4.2, 12.138], [7.887, -4.402, 12.063], [16.253, -7.752, 11.977], [7.942, -7.744, 12.035], [10.46, -2.071, 11.734], [2.314, -2.069, 11.726], [14.477, -2.022, 11.745], [6.317, -2.059, 11.782], [8.398, -2.037, 10.332], [0.209, -2.012, 10.31], [10.29, -4.317, 10.221], [2.142, -4.276, 10.209], [10.295, -7.969, 10.228], [2.125, -7.988, 10.237], [12.598, -6.164, 10.208], [4.312, -6.142, 10.183], [8.24, 0.0, 10.011], [0.078, 0.013, 10.007], [8.238, -4.071, 9.996], [0.125, -4.027, 10.016], [12.354, -8.233, 10.031], [4.186, -8.226, 10.009], [12.333, -4.1, 9.965], [4.202, -4.058, 9.993], [12.085, -2.089, 9.627], [3.867, -2.051, 9.643], [14.422, -3.902, 9.883], [6.224, -3.897, 9.623], [14.41, -0.223, 9.741], [6.219, -0.194, 9.649], [16.307, -6.087, 9.678], [8.108, -6.125, 9.644], [10.238, -6.141, 8.07], [2.035, -6.141, 8.07], [14.284, -6.141, 8.014], [6.082, -6.141, 8.014], [8.586, -3.769, 7.916], [0.383, -3.769, 7.916], [8.586, -0.325, 7.916], [0.383, -0.325, 7.916], [12.092, -4.418, 7.914], [3.889, -4.418, 7.914], [12.092, -7.863, 7.914], [3.889, -7.863, 7.914], [14.596, -2.047, 7.815], [6.393, -2.047, 7.815], [10.456, -2.051, 7.576], [2.253, -2.051, 7.576], [12.546, -2.051, 6.148], [4.343, -2.051, 6.148], [14.458, -4.208, 6.286], [6.255, -4.208, 6.286], [14.457, -8.082, 6.282], [6.254, -8.082, 6.282], [8.42, -6.143, 6.198], [0.217, -6.143, 6.198], [12.399, -8.124, 5.964], [4.196, -8.124, 5.964], [8.329, -0.016, 5.985], [0.126, -0.016, 5.985], [8.323, -4.082, 5.985], [0.12, -4.082, 5.985], [12.395, -4.167, 5.963], [4.192, -4.167, 5.963], [16.303, -2.052, 5.69], [8.1, -2.052, 5.69], [10.363, -3.95, 5.731], [2.16, -3.95, 5.731], [10.367, -0.163, 5.724], [2.164, -0.163, 5.724], [12.426, -6.146, 5.5], [4.224, -6.146, 5.5], [7.596, -12.696, 14.406], [7.548, -7.342, 14.491], [9.828, -5.829, 14.707], [7.591, -10.028, 14.625], [9.802, -8.572, 14.659], [12.189, -6.819, 14.613], [14.425, -5.4, 14.7], [9.867, -11.301, 14.659], [12.238, -9.487, 14.503], [14.516, -8.085, 14.674], [16.786, -6.596, 14.624], [19.197, -4.992, 14.65], [12.338, -12.213, 14.064], [14.485, -10.853, 14.676], [16.831, -9.28, 14.618], [19.184, -7.72, 14.646], [21.454, -6.238, 14.65], [16.813, -12.042, 14.385], [19.157, -10.459, 14.671], [21.458, -8.918, 14.528], [21.448, -11.718, 14.501], [6.719, -5.995, 16.659], [6.691, -8.734, 16.663], [9.015, -7.209, 16.717], [6.695, -11.475, 16.63], [9.034, -9.928, 16.734], [11.389, -8.331, 16.689], [13.713, -6.78, 16.748], [9.024, -12.65, 16.725], [11.443, -11.052, 16.684], [13.714, -9.515, 16.715], [16.076, -7.944, 16.728], [18.404, -6.396, 16.702], [11.402, -5.579, 16.751], [13.71, -12.231, 16.764], [16.095, -10.68, 16.694], [18.407, -9.132, 16.733], [20.76, -7.586, 16.718], [16.088, -5.198, 16.695], [18.4, -11.855, 16.724], [20.771, -10.316, 16.677], [20.774, -4.845, 16.699], [7.482, -12.787, 18.86], [7.482, -7.329, 18.86], [9.826, -5.769, 18.86], [7.482, -10.058, 18.86], [9.826, -8.498, 18.86], [12.169, -6.939, 18.86], [14.513, -5.379, 18.86], [9.826, -11.227, 18.86], [12.169, -9.668, 18.86], [14.513, -8.108, 18.86], [16.857, -6.549, 18.86], [19.2, -4.989, 18.86], [12.169, -12.397, 18.86], [14.513, -10.838, 18.86], [16.857, -9.278, 18.86], [19.2, -7.718, 18.86], [21.544, -6.159, 18.86], [16.857, -12.007, 18.86], [19.2, -10.448, 18.86], [21.544, -8.888, 18.86], [21.544, -11.617, 18.86], [6.701, -6.029, 21.015], [6.701, -8.758, 21.015], [9.044, -7.199, 21.015], [6.701, -11.487, 21.015], [9.044, -9.928, 21.015], [11.388, -8.368, 21.015], [13.732, -6.809, 21.015], [9.044, -12.657, 21.015], [11.388, -11.098, 21.015], [13.732, -9.538, 21.015], [16.075, -7.978, 21.015], [18.419, -6.419, 21.015], [11.388, -5.639, 21.015], [13.732, -12.267, 21.015], [16.075, -10.708, 21.015], [18.419, -9.148, 21.015], [20.763, -7.589, 21.015], [16.075, -5.249, 21.015], [18.419, -11.877, 21.015], [20.763, -10.318, 21.015], [20.763, -4.86, 21.015]]}, "run_times": ["search of a film's placings with PET-MAD (164 atoms): 198 s on 16 vCPUs (AMD EPYC).", "r²SCAN+rVV10 relaxation of a slab, 5 runs (80 to 164 atoms): 50 to 2,816 s each on 16 vCPUs (AMD EPYC, Intel Xeon).", "r²SCAN+rVV10 levels of a slab (164 atoms): 123 s on 16 vCPUs (AMD EPYC)."]}